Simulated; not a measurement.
{"material": "amorphous SiO₂/largely crystalline HfO₂ with an oxide layer of 75% La and 25% B", "family": "dipole layers between amorphous silica and largely crystalline hafnia", "design": {"dopant": "B", "codopant": "La", "share": 75}, "added_cations_1e14_per_cm2": {"B": 1.81, "La": 5.44}, "method": "Learned potentials made this structure. NEP89 quenched the two films, and PET-MAD relaxed them, and then, with every mass set to 25 u, melted the middle of the stack at 5000 K, held it at 3200 K for 4.5 ps, cooled it to 1400 K in 9 ps and then to 100 K, and relaxed it. r²SCAN at 500 eV (PAW, Γ point, dipole correction) then relaxed it for up to 12 steps, towards 0.12 eV/Å. Atoms tagged 0 stayed where the potentials put them, and those tagged 2 moved as one body. The undoped stacks' and crystalline oxides' values were calculated beforehand in the DFT code, with the same PAW files. A threshold shift is the vacuum step of a blank, which is the same stack with a layer of HfO₂, less this stack's.", "check_against_measurements": "This method missed its check: for six elements, differences between mean shifts were 0.32 V off, where 0.25 was allowed and predicting no change gives 0.44. That supports a large change's direction, and not its size. The other quantities are unchecked.", "limits": "There is no silicon channel, gate metal or fixed charge, and the layer was put at the interface by hand. The potentials have no explicit long-range electrostatics. PET-MAD's energies favour large dipoles more than r²SCAN's do, so it probably exaggerates differences between layers. The slab's free faces can set its gap. The melt's height is fixed by an assumed volume for each oxide, which the added thickness mostly repeats.", "note": "This is one small glass. Its step scatters from glass to glass by 0.6 to 1.2 V, depending on the layer, so only the mean of many is a prediction. A state's shares are as the DFT code divides it among the atoms, and another division would give other shares.", "zero_of_the_shifts": "The blank only adds HfO₂ to HfO₂, which should shift nothing, yet its vacuum step lies 0.26 ± 0.05 V from that of the stack with no layer, for an unknown cause. So the zero of these shifts is unsure by about that much, and those from the blank were mostly more negative than the measured ones.", "threshold_shift_of_all_cells_V": {"mean": -0.609, "standard_error": 0.068, "cells": 127, "mean_from_the_stack_with_no_layer": -0.345}, "r2SCAN": {"vacuum_step_hafnia_less_silica_eV": -1.06, "slab_gap_eV": 4.339, "highest_filled_state_shares": {"O": 0.93, "Si": 0.0, "Hf": 0.03, "La": 0.03, "B": 0.0}, "lowest_empty_state_shares": {"O": 0.43, "Si": 0.02, "Hf": 0.02, "La": 0.53, "B": 0.0}, "threshold_shift_V": -0.566, "largest_force_left_eV_per_angstrom": 0.075, "dopants": {"B": {"effective_coordination_number": 2.89, "oxygen_bond_angstrom": 1.366, "share_of_its_oxygens_on_Si": 0.5, "share_of_its_oxygens_on_Hf": 0.17}, "La": {"effective_coordination_number": 5.49, "oxygen_bond_angstrom": 2.415, "share_of_its_oxygens_on_Si": 0.48, "share_of_its_oxygens_on_Hf": 0.56}}, "Si_O_Si_bridges": 41, "oxygens_on_one_Si": 14, "O_O_bonds": 0}, "structure_from_the_learned_potentials": {"cell_angstrom": [10.5, 10.5, 30.0], "elements": "O Si O O O O O O O O O O O Si Si Si O O Si Si O O O O Si Si O Si Si O Si O Si O O O O Si O Si Si O O O Si O O O O O Si O O O O O O O Si O Si O Si O O Si Si Si Si O O O O Hf O O O Hf O O O Hf O O Hf O O Hf Hf O O Hf O O O O Hf O O O O Hf Hf O Hf O Hf Hf O Hf O O O Hf O O Hf O O Hf O O O Hf Hf O Hf O O O O Hf Hf O O Hf O O O O O Hf O O La O La B O O La La O O O B O La O O O O La O", "tags": "10011000111011110011001000001110011011000111110101101001111000011100110012112122211122112221111112212122222121121222112122112111221221122111222111111111111111111111", "positions_angstrom": [[8.308, 0.058, 11.531], [8.002, 7.991, 6.385], [7.133, 3.147, 7.756], [7.688, 6.885, 9.938], [2.874, 5.652, 11.239], [8.863, 3.274, 5.848], [6.727, 7.056, 5.998], [1.797, 2.548, 8.835], [0.393, 9.759, 12.068], [10.276, 5.664, 14.953], [2.977, 9.584, 10.874], [3.029, 1.208, 6.921], [2.279, 7.654, 15.061], [6.75, 0.453, 11.255], [0.208, 2.335, 15.654], [5.753, 8.45, 16.115], [7.755, 9.486, 5.723], [6.931, 1.698, 5.499], [9.244, 4.581, 14.281], [5.673, 0.638, 14.271], [6.109, 5.636, 8.131], [7.339, 0.576, 7.859], [10.33, 3.222, 10.689], [2.779, 5.827, 8.736], [5.842, 5.8, 6.544], [6.678, 1.872, 8.626], [9.803, 2.257, 8.304], [6.895, 0.259, 6.301], [4.308, 9.232, 10.008], [6.038, 6.923, 15.727], [1.477, 5.799, 12.103], [10.271, 7.116, 8.516], [10.006, 3.238, 6.985], [2.169, 1.2, 12.068], [8.93, 4.504, 12.671], [5.298, 10.439, 6.303], [5.308, 5.312, 10.379], [9.429, 4.518, 11.141], [10.113, 4.796, 7.431], [2.876, 5.554, 7.137], [8.895, 7.682, 9.174], [8.034, 4.53, 10.188], [0.105, 5.698, 11.175], [5.715, 9.848, 10.611], [9.769, 10.11, 10.962], [1.61, 1.802, 15.071], [8.03, 8.326, 7.969], [7.858, 5.015, 14.985], [1.516, 6.285, 6.552], [6.098, 0.8, 12.698], [1.985, 10.115, 12.051], [4.183, 9.732, 8.468], [6.89, 1.742, 10.231], [0.881, 2.665, 6.336], [4.234, 6.1, 6.413], [9.462, 8.768, 10.175], [5.682, 9.574, 14.857], [4.142, 1.13, 14.443], [3.841, 6.08, 10.019], [3.01, 3.944, 6.943], [10.464, 6.344, 7.092], [6.355, 4.455, 5.729], [4.367, 0.51, 7.506], [1.62, 4.645, 13.212], [0.078, 0.69, 10.057], [6.792, 5.545, 9.653], [2.219, 2.569, 7.255], [7.271, 3.165, 6.143], [0.325, 2.192, 9.539], [4.339, 7.62, 9.979], [9.401, 7.14, 6.086], [5.075, 1.674, 8.409], [0.703, 9.769, 16.752], [9.192, 10.151, 24.073], [3.975, 10.042, 20.632], [3.726, 4.156, 17.09], [5.692, 8.687, 22.68], [9.014, 6.096, 20.308], [2.192, 0.91, 22.493], [2.193, 3.435, 22.681], [7.443, 0.944, 24.449], [7.339, 8.582, 19.115], [2.469, 9.91, 18.55], [9.224, 9.452, 18.768], [7.441, 7.569, 22.97], [3.941, 6.195, 24.441], [3.943, 7.353, 20.839], [3.979, 3.395, 18.94], [2.193, 10.152, 24.074], [3.943, 9.003, 24.501], [9.19, 0.904, 22.49], [5.701, 0.766, 20.397], [7.392, 2.084, 20.85], [9.804, 1.017, 16.073], [1.646, 4.679, 19.11], [7.426, 7.406, 20.867], [7.52, 3.4, 19.299], [3.943, 0.945, 24.445], [2.193, 8.685, 22.682], [7.499, 10.073, 20.576], [5.693, 6.161, 22.488], [2.271, 6.132, 20.342], [3.942, 2.32, 22.974], [9.192, 3.43, 22.685], [5.692, 4.904, 24.07], [7.439, 3.754, 24.5], [3.941, 7.571, 22.971], [0.442, 3.058, 18.94], [7.441, 9.003, 24.496], [4.076, 8.678, 19.092], [3.962, 2.086, 20.817], [0.444, 3.752, 24.5], [7.38, 4.877, 20.73], [5.693, 10.153, 24.073], [9.194, 8.682, 22.682], [0.44, 6.193, 24.45], [9.319, 0.453, 20.389], [2.31, 2.08, 18.799], [9.196, 6.154, 22.489], [2.312, 0.704, 20.326], [2.187, 6.159, 22.491], [3.943, 3.754, 24.499], [0.382, 7.046, 20.617], [0.72, 8.725, 18.569], [0.442, 7.565, 22.975], [3.916, 4.839, 20.38], [5.671, 5.947, 20.357], [2.435, 7.36, 18.746], [0.443, 9.001, 24.501], [7.442, 6.196, 24.441], [5.661, 2.09, 18.815], [2.192, 4.903, 24.073], [7.441, 2.317, 22.975], [0.228, 7.143, 17.398], [7.616, 3.245, 17.287], [0.443, 2.317, 22.974], [5.692, 3.437, 22.679], [5.854, 4.598, 18.76], [9.161, 1.759, 18.866], [9.444, 4.331, 19.438], [5.695, 0.911, 22.492], [9.192, 4.902, 24.073], [0.44, 0.942, 24.445], [5.745, 9.945, 18.834], [7.56, 0.92, 17.032], [1.57, 7.289, 12.747], [2.86, 2.772, 13.312], [10.084, 10.12, 16.028], [5.64, 7.336, 18.912], [4.354, 8.714, 16.916], [6.026, 4.535, 16.309], [8.718, 7.112, 16.143], [7.08, 8.885, 16.984], [0.455, 3.329, 16.916], [6.554, 1.618, 15.187], [2.076, 8.009, 13.786], [0.625, 9.954, 20.354], [2.833, 10.139, 15.822], [0.492, 2.028, 20.779], [8.342, 6.82, 18.569], [9.78, 3.074, 14.578], [9.237, 9.316, 15.437], [1.693, 5.698, 16.486], [2.439, 9.361, 13.472]]}, "structure_after_r2SCAN": {"cell_angstrom": [10.5, 10.5, 30.0], "elements": "O Si O O O O O O O O O O O Si Si Si O O Si Si O O O O Si Si O Si Si O Si O Si O O O O Si O Si Si O O O Si O O O O O Si O O O O O O O Si O Si O Si O O Si Si Si Si O O O O Hf O O O Hf O O O Hf O O Hf O O Hf Hf O O Hf O O O O Hf O O O O Hf Hf O Hf O Hf Hf O Hf O O O Hf O O Hf O O Hf O O O Hf Hf O Hf O O O O Hf Hf O O Hf O O O O O Hf O O La O La B O O La La O O O B O La O O O O La O", "tags": "10011000111011110011001000001110011011000111110101101001111000011100110012112122211122112221111112212122222121121222112122112111221221122111222111111111111111111111", "positions_angstrom": [[8.241, 0.053, 11.533], [8.002, 7.991, 6.385], [7.133, 3.147, 7.756], [7.686, 6.892, 9.942], [2.883, 5.676, 11.24], [8.863, 3.274, 5.848], [6.727, 7.056, 5.998], [1.797, 2.548, 8.835], [0.346, 9.803, 12.056], [10.122, 5.8, 14.869], [2.901, 9.551, 10.79], [3.029, 1.208, 6.921], [2.188, 7.77, 14.966], [6.702, 0.505, 11.254], [-0.03, 2.44, 15.511], [5.667, 8.712, 15.999], [7.755, 9.486, 5.723], [6.931, 1.698, 5.499], [9.094, 4.749, 14.16], [5.52, 0.876, 14.182], [6.109, 5.636, 8.131], [7.339, 0.576, 7.859], [10.341, 3.244, 10.681], [2.779, 5.827, 8.736], [5.842, 5.8, 6.544], [6.678, 1.872, 8.626], [9.803, 2.257, 8.304], [6.895, 0.259, 6.301], [4.284, 9.239, 10.006], [5.936, 7.184, 15.609], [1.446, 5.889, 12.029], [10.271, 7.116, 8.516], [10.006, 3.238, 6.985], [2.107, 1.244, 11.857], [8.884, 4.688, 12.538], [5.298, 10.439, 6.303], [5.32, 5.324, 10.364], [9.444, 4.575, 11.045], [10.113, 4.796, 7.431], [2.876, 5.554, 7.137], [8.895, 7.682, 9.174], [8.065, 4.534, 10.074], [0.129, 5.746, 11.035], [5.654, 9.894, 10.643], [9.706, 10.128, 10.962], [1.35, 1.858, 14.911], [8.03, 8.326, 7.969], [7.68, 5.219, 14.768], [1.516, 6.285, 6.552], [6.038, 0.988, 12.643], [1.937, 10.162, 11.946], [4.183, 9.732, 8.468], [6.89, 1.774, 10.219], [0.881, 2.665, 6.336], [4.234, 6.1, 6.413], [9.441, 8.776, 10.175], [5.631, 9.83, 14.755], [3.954, 1.255, 14.302], [3.85, 6.094, 10.015], [3.01, 3.944, 6.943], [10.464, 6.344, 7.092], [6.355, 4.455, 5.729], [4.367, 0.51, 7.506], [1.506, 4.787, 13.19], [0.005, 0.696, 10.037], [6.801, 5.552, 9.636], [2.219, 2.569, 7.255], [7.271, 3.165, 6.143], [0.322, 2.191, 9.542], [4.366, 7.626, 9.972], [9.401, 7.14, 6.086], [5.075, 1.674, 8.409], [0.504, 10.008, 16.641], [9.046, 10.456, 23.908], [3.836, 10.333, 20.476], [3.571, 4.37, 16.916], [5.545, 8.993, 22.515], [8.875, 6.38, 20.145], [2.045, 1.216, 22.328], [2.046, 3.741, 22.516], [7.296, 1.25, 24.284], [7.207, 8.866, 18.981], [2.316, 10.157, 18.399], [9.089, 9.718, 18.666], [7.294, 7.874, 22.804], [3.794, 6.5, 24.276], [3.791, 7.644, 20.677], [3.84, 3.662, 18.791], [2.046, 10.458, 23.909], [3.797, 9.308, 24.336], [9.044, 1.21, 22.325], [5.558, 1.058, 20.24], [7.219, 2.397, 20.694], [9.518, 1.141, 15.886], [1.477, 4.948, 18.934], [7.294, 7.701, 20.715], [7.384, 3.71, 19.151], [3.796, 1.25, 24.28], [2.046, 8.991, 22.517], [7.35, 10.378, 20.433], [5.546, 6.467, 22.323], [2.124, 6.409, 20.166], [3.795, 2.625, 22.809], [9.045, 3.736, 22.52], [5.546, 5.21, 23.905], [7.292, 4.06, 24.335], [3.794, 7.877, 22.806], [0.281, 3.31, 18.786], [7.294, 9.308, 24.331], [3.937, 8.956, 18.942], [3.83, 2.385, 20.651], [0.297, 4.057, 24.335], [7.237, 5.181, 20.569], [5.546, 10.459, 23.908], [9.047, 8.987, 22.517], [0.293, 6.498, 24.285], [9.182, 0.727, 20.242], [2.162, 2.352, 18.661], [9.049, 6.46, 22.324], [2.166, 0.974, 20.168], [2.04, 6.465, 22.326], [3.796, 4.06, 24.334], [0.242, 7.355, 20.431], [0.557, 8.958, 18.448], [0.295, 7.871, 22.81], [3.755, 5.128, 20.211], [5.519, 6.231, 20.195], [2.323, 7.606, 18.57], [0.296, 9.307, 24.336], [7.295, 6.501, 24.276], [5.522, 2.355, 18.627], [2.045, 5.209, 23.908], [7.294, 2.623, 22.81], [0.073, 7.389, 17.278], [7.48, 3.563, 17.139], [0.296, 2.622, 22.809], [5.545, 3.742, 22.514], [5.685, 4.867, 18.619], [8.986, 2.034, 18.723], [9.308, 4.614, 19.289], [5.548, 1.216, 22.327], [9.046, 5.208, 23.908], [0.293, 1.248, 24.28], [5.615, 10.233, 18.682], [7.314, 1.218, 16.951], [1.534, 7.39, 12.634], [2.628, 2.843, 13.2], [9.904, 10.266, 15.84], [5.507, 7.622, 18.769], [4.263, 8.986, 16.784], [5.852, 4.761, 16.118], [8.574, 7.318, 15.978], [6.996, 9.161, 16.854], [0.276, 3.429, 16.763], [6.283, 1.955, 15.101], [2.03, 8.11, 13.684], [0.495, 10.239, 20.227], [2.637, 10.281, 15.707], [0.335, 2.31, 20.622], [8.198, 7.096, 18.425], [9.578, 3.222, 14.436], [9.219, 9.391, 15.15], [1.516, 5.882, 16.391], [2.429, 9.445, 13.366]]}, "run_times": ["melt and quench of 2 cells with the learned potential PET-MAD, 64 runs (164 atoms): 2,073 to 5,187 s each on 4 vCPUs (AMD EPYC, Intel Xeon).", "r²SCAN relaxation, 127 runs (164 atoms): 141 to 1,256 s each on 16 vCPUs (AMD EPYC, Intel Xeon).", "HSE06 single point, 4 runs (164 atoms): 614 to 1,033 s each on 16 vCPUs (Intel Xeon)."]}